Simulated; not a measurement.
{"formula": "TlBr", "space_group": "Cmcm", "property": "quasiparticle band gap", "method": {"name": "G₀W₀ from r²SCAN, without phonons or spin–orbit coupling, but for the values that name the coupling", "program": "dft", "known_error": "In our tests on nine simple compounds of Tl, Pb or Bi, G₀W₀ from r²SCAN was 0.3 eV too wide on average with spin–orbit coupling."}, "notes": ["For the gap with spin–orbit coupling, each band edge is moved as the coupling moves it in r²SCAN.", "Excitons absorb light below this gap: in our calculations on halides by 0.1 eV in a network with a narrow gap, as in PbI₂, and by 0.5 to 2.3 eV where the gap is wide or the complexes are separate, as in NaCl, LiF and Cs₂TiBr₆.", "The DFT code gives the quasiparticle levels, and our own scripts extrapolate them in plane waves and k-points and interpolate them onto a denser mesh of k-points.", "Coordinates of k are in the reciprocal axes of the conventional cell.", "The remaining notes are on the crystal's structure and ground state.", "A real form can lie above another if it is made at high pressure or temperature. DFT can also misrank two forms, as r²SCAN puts rutile above anatase, and hcp Co above bcc."], "caution": "Some of these results are doubtful; see the notes after them.", "values": {"band_gap_eV": 3.56, "gap_type": "direct, or nearly so", "valence_top_at": "near k = (0, 1, 0.4)", "conduction_bottom_at": "near k = (0, 1, 0.4)", "least_direct_gap_eV": 3.56, "numerical_error_eV": 0.08, "quasiparticle_weight_at_valence_top": 0.79, "quasiparticle_weight_at_conduction_bottom": 0.82, "gap_between_the_same_states_in_r²SCAN_eV": 2.44, "gap_between_the_same_states_with_bare_exchange_eV": 7.6, "band_gap_with_spin_orbit_eV": 3.26, "gap_type_with_spin_orbit": "indirect, but nearly direct", "least_direct_gap_with_spin_orbit_eV": 3.33}, "measured": ["Measured on TlBr (cubic, Pm-3m): band gap 2.68 eV (298 K).", "Measured on TlBr (Pm-3m): band gap 2.7 eV.", "Measured on TlBr (Pm-3m): smallest direct gap 3.05 eV (optical).", "Measured on TlBr (Pm-3m): smallest direct gap 3.02 eV."], "structure": {"cell": {"a": 4.31, "b": 12.223, "c": 4.963}, "sites": [["Tl", "4c", 0, 0.1081, 0.25], ["Br", "4c", 0, 0.3628, 0.25]], "relaxed_in": "r²SCAN+rVV10", "starting_structure": "a calculated one from the Materials Project"}, "ground_state": {"method": "r²SCAN+rVV10", "program": "dft", "energy_above_hull_meV_per_atom": 9, "band_gap_eV": 2.37, "band_gap_with_spin_orbit_eV": 2.08, "magnetic_order": "none"}, "notes_on_the_results": {"notes": ["G₀W₀ starts from r²SCAN without rVV10, whose gap on this structure is 2.43 eV.", "Other k-points, in another valley or along a flat band, lie so near an edge in energy that whether the gap is direct is too close to tell. Taken at face value, the conduction band is about as high at a point near k = (0.44, 0, 0) as at a point near k = (0, 1, 0.4).", "In r²SCAN+rVV10 the conduction-band bottom is at a point near k = (0.44, 0, 0), where G₀W₀'s band is too near its own bottom to tell which is lower.", "On 75 k-points, with the screening and the empty bands cut off at 100 eV, G₀W₀'s gap is an unconverged 3.26 eV. Extrapolating the mesh, from 48 and 75 points, changes that by 0.00 eV. Extrapolating the basis, by runs with harder PAW files and cutoffs of up to 260 eV on a coarser mesh, and by a remainder that is fitted to higher cutoffs in small cells, changes it by +0.31 eV. An edge lies between the mesh's points, where the correction is interpolated. The numerical error is about ±0.08 eV, mostly from the basis.", "The remaining notes are on the crystal's structure and ground state.", "The crystal lies 9 meV per atom above another structure of this formula, a measured one (COD 9008825) in space group Pm-3m."]}, "run_times": {"this_property": ["G₀W₀@r²SCAN quasiparticle energies with their ground state, 6 runs (4 atoms): from 11 s (2×2×2 k-mesh, 317 bands, 100 eV screening cutoff) to 1.9 min (2×2×2 k-mesh, 1,282 bands, 260 eV screening cutoff) on 4 vCPUs (Intel Xeon), summing to 4.2 min.", "r²SCAN+rVV10 single point with band energies, 2 runs (4 atoms, 72 k-points): 6 s (bands at 3 k-points) and 7 s (bands at 25 k-points) on 4 vCPUs (Intel Xeon).", "r²SCAN single point, 2 runs (4 atoms): 6 s (72 k-points) and 6 s (270 k-points) on 4 vCPUs (AMD EPYC).", "r²SCAN single point with band energies, 3 runs (4 atoms, 72 k-points): from 5 s (bands at 25 k-points) to 11 s (bands at 97 k-points) on 4 vCPUs (AMD EPYC), summing to 21 s.", "r²SCAN+SOC single point with band energies (4 atoms, 72 k-points, with a search for the band edges over many further k-points): 3 s on 16 vCPUs (AMD EPYC).", "r²SCAN single point with band energies (4 atoms, 72 k-points, bands at 2 k-points): 6 s on 4 vCPUs (Intel Xeon).", "Together these used 21 vCPU-minutes."]}}